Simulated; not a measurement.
{"kind": "a ferroelectric domain wall's energy and its barrier to moving", "material": "ZrO₂", "phase": "the polar orthorhombic phase (Pca2₁), with its long axis a, its polar and spacer layers of oxygen stacked along b, and its polar axis c. Its non-polar parent is taken as the cubic fluorite", "condition": "a bulk crystal strained across its polar axis, by −3% in both directions, with c relaxed, as in a film", "wall": "180° wall on (010), with the tetragonal pattern reversed and the polar layers in register, which is locally Pbca", "domains": "B is A under the operation (a,b,−c) about a cation's site of the cubic fluorite. The tetragonal pattern is the oxygen columns' alternating shift along a.", "route": "As the wall moves, each oxygen stays within its own tetrahedron of cations. A layer at the wall can shear into the monoclinic phase, which may be lower, and isn't counted as a form of this wall.", "method": "Plane-wave PAW DFT at 0 K, with no applied field and no zero-point energy, in our DFT code, whose builds are named with the runs below. The main method is r²SCAN+rVV10, on whose forces the structures were relaxed. The periodic cell has 132 sites and two walls, and is 54 Å long. Its first two vectors are the single domain's, and its third was free, under that domain's own stress, so that the energies are enthalpies. The two domains were joined at a plane and relaxed, from 1 start. The learned potential PET-MAD then relaxed 15 shaken or shifted copies of one wall, and found no other low form that passed our tests, which bar a sheared one. The step is a climbing elastic band of 11 images, on which one wall moves by 4.91 Å to its next like place, everywhere at once. PET-MAD relaxed 4 starting paths, and DFT 2 of them, with steps that the potential proposed. The barrier counts from the wall's own form, and a band can pass a monoclinic layer that lies lower than its images show. For those starts and steps, a rough term for long-range electric fields was added to the potential. All that was done again in r²SCAN and PBEsol, each from its own relaxed crystal. The values in LDA and HSE06 are single points on the main method's structures, stretched to each one's own lattice, which tend to agree better than separate relaxations would. VASP 6.6.1 repeated the main method's points, with its own PAW potentials at 600 eV. Our DFT code's energies are on a 4×4×1 k-mesh through Γ, where the relaxations had it shifted, at a cutoff of 540 eV (510 in HSE06). Its search for lower electronic states was on for each of those points, which were closed shells, without spin. A real wall moves far more easily, by small nuclei and with the help of heat.", "numerical_checks": "In a few early wurtzites and PbTiO₃, VASP's wall energies and barriers on the same structures lay within 3% of these. In 19 walls a search three times as wide changed no energy by over 0.1%, and lowered no barrier by over 3.4 mJ/m² (7%). In short cells of 17 wurtzites and PbTiO₃ the RPA's wall energies lay 3 to 14% over r²SCAN's, and its barriers within 9%. In AgI, CuI and CuBr its energies were 25 to 290% higher, and its barriers up to 41%. In nine fluorites its energies lay within 3%, but for the Pbca wall's, which were about 10 mJ/m² (35 to 71%) lower, and its barriers were up to 54% higher. In longer cells GaN's values moved by under 1%, and the energy and barrier of PbTiO₃'s 90° wall by 1.5 and 11%.", "series": ["The 180° wall on (010), with the tetragonal pattern reversed and the polar layers in register, which is locally Pbca, moving so that each oxygen stays within its own tetrahedron of cations, in bulk ZrO₂ that is strained across its polar axis, changing the biaxial strain"], "lab_check": "No measured wall energy, barrier or binding energy was found for HfO₂ or ZrO₂, so these values are unchecked. Of the first twelve 180° walls calculated in Hf₀.₅Zr₀.₅O₂, the main method's lowest is the one that is locally Pbca, which is the one that has been imaged (PMC8814215). That is a weak test, since earlier calculations agree. A preprint's line scans find more La at two of HfO₂'s walls than in the domains (arXiv:2603.15041), and our mark, set beforehand, was that La paired with a vacancy binds by over 0.05 eV at more than half of the walls. It does so at four of the six that were calculated, one of them by only 0.07 eV, and the other two give no binding, since the vacancy hops. That too is weak, as it tests only a sign, and our rule for telling a hop was settled after those runs.", "wall_energy_mJ_per_m2": {"r²SCAN+rVV10": -80.8, "r²SCAN": -72.2, "PBEsol": -69.9, "LDA": -75.0, "HSE06": -67.2, "r²SCAN+rVV10 in VASP": -78.6}, "barrier_to_one_step_mJ_per_m2": {"r²SCAN+rVV10": 364.3, "r²SCAN": 355.8, "PBEsol": 323.4, "LDA": 310.3, "HSE06": 337.6, "r²SCAN+rVV10 in VASP": 356.7}, "agreement": "The methods agree on the sign of the wall's energy, and span 17% of the largest value. The methods agree on the sign of the barrier, and span 15% of the largest value.", "frame": "The wall lies in the xy plane, with the domain A above it and B below, and a step moves it upwards, so that B grows. From the non-polar parent, A's cations are shifted against its anions towards +x, and B's towards −x, and at a 90° wall both towards +z as well. A row is a line of atoms along x.", "in_r²SCAN+rVV10": {"single_domain": {"lattice_Å": {"a": 5.113, "b": 4.909, "c": 5.19}, "tensile_stress_GPa": {"a": -15.9, "b": -14.5, "c": 0.0}, "change_of_polarisation_as_the_wall_passes_by_Berry_phases_µC_per_cm2": 128.5}, "expansion_across_the_wall_pm": -4, "offset_of_A's_cation_lattice_from_B's_along_x_and_y_pm": [-7, 0], "rows_across_the_wall": {"columns": "element, height above the wall (Å), shift along x (Å) from the middle of its four cations in the cubic parent", "rows": ["O -7.4 0.632", "O -7.4 0.633", "O -4.9 -0.001", "O -4.9 -0.002", "O -2.5 0.652", "O -2.5 0.664", "O 0.0 0.016", "O 0.0 -0.015", "O 2.4 -0.665", "O 2.4 -0.652", "O 4.9 0.001", "O 4.9 0.001", "O 7.4 -0.632", "O 7.4 -0.630"]}, "bonds_and_charges": {"about": "An ion's neighbours are the counter-ions within 1.27 times the mean of its three shortest bonds.", "in_a_domain": {"O": {"least_and_most_Bader_charge": [-1.35, -1.33]}, "Zr": {"ions_by_number_of_neighbours": {"7": 4}, "shortest_mean_longest_bond_Å": [2.007, 2.135, 2.209], "least_and_most_Bader_charge": [2.68, 2.68]}}, "within_2.9_Å_of_the_wall": {"O": {"least_and_most_Bader_charge": [-1.35, -1.33]}, "Zr": {"ions_by_number_of_neighbours": {"7": 4}, "shortest_mean_longest_bond_Å": [2.007, 2.133, 2.206], "least_and_most_Bader_charge": [2.68, 2.68]}}, "the_same_at_the_top_of_the_step": {"O": {"least_and_most_Bader_charge": [-1.36, -1.31]}, "Zr": {"ions_by_number_of_neighbours": {"7": 2, "8": 2}, "shortest_mean_longest_bond_Å": [2.009, 2.17, 2.441], "least_and_most_Bader_charge": [2.68, 2.71]}}}, "step": {"wall's_area_in_the_cell_Å2": 26.5, "images'_energies_meV": [0, 102, 414, 603, 471, 357, 307, 362, 483, 603, 416, 101, 0], "share_of_the_step's_dipole_by_formal_charges": [0.0, 0.08, 0.2, 0.36, 0.49, 0.5, 0.5, 0.5, 0.5, 0.64, 0.79, 0.92, 1.0], "furthest_move": "O, by 1.88 Å", "order": "The cell's 2 moving rows go one after another.", "field_that_would_tilt_every_image_below_the_start_to_first_order_MV_per_cm": 20.0}}, "in_r²SCAN": {"lattice_Å": {"a": 5.127, "b": 4.92, "c": 5.202}, "tensile_stress_GPa": {"a": -15.4, "b": -14.4, "c": 0.0}, "change_of_polarisation_as_the_wall_passes_by_Berry_phases_µC_per_cm2": 125.6}, "in_PBEsol": {"lattice_Å": {"a": 5.099, "b": 4.899, "c": 5.18}, "tensile_stress_GPa": {"a": -15.4, "b": -14.0, "c": 0.0}, "change_of_polarisation_as_the_wall_passes_by_Berry_phases_µC_per_cm2": 128.9}, "band_edges": {"about": "On the k-mesh, with the potentials lined up in the middles of the domains.", "r²SCAN+rVV10": {"gap_of_a_single_domain_eV": 4.303, "gap_of_the_cell_with_walls_eV": 4.269, "shifts_of_its_valence_and_conduction_edges_eV": [0.0, -0.04]}, "HSE06": {"gap_of_a_single_domain_eV": 5.441, "gap_of_the_cell_with_walls_eV": 5.406, "shifts_of_its_valence_and_conduction_edges_eV": [0.0, -0.04]}}, "structure_in_r²SCAN+rVV10": {"about": "The atoms within 5.5 Å of the plane where the domains were joined, in Å.", "cell": [[5.19, 0.0, 0.0], [0.0, 5.113, 0.0], [-0.001, -0.003, 53.913]], "atoms": ["O 1.335 1.322 -4.659", "O 3.930 1.235 -4.659", "O 1.334 3.881 -5.125", "O 3.929 3.790 -5.124", "Zr 0.040 2.726 -3.766", "Zr 2.635 -0.169 -3.766", "O 1.987 0.619 -2.033", "O 4.581 1.937 -2.033", "O 1.998 3.180 -2.849", "O 4.594 4.490 -2.848", "Zr 0.033 0.173 -1.117", "Zr 2.628 2.383 -1.117", "O 1.315 1.342 0.245", "O 3.910 1.213 0.245", "O 1.284 3.770 -0.248", "O 3.879 3.898 -0.248", "Zr -0.030 2.729 1.114", "Zr 2.565 -0.175 1.114", "O 0.599 1.933 2.846", "O 3.194 0.621 2.846", "O 0.612 4.493 2.030", "O 3.208 3.175 2.030", "Zr -0.037 0.168 3.763", "Zr 2.558 2.386 3.763", "O 1.265 1.230 5.121", "O 3.860 1.323 5.121", "O 1.264 3.790 4.656", "O 3.860 3.877 4.656"]}, "run_times": ["r²SCAN+rVV10 relaxation of the unit cell in our DFT code, with starts or steps proposed by the learned potential PET-MAD, and its Berry phases, 2 runs (12 atoms): 42 to 91 s each on 8 vCPUs (AMD EPYC).", "r²SCAN+rVV10 relaxations and elastic bands of a clean wall in our DFT code, with starts or steps proposed by the learned potential PET-MAD and a rough term for long-range fields, 2 runs (132 atoms): 7,798 to 11,060 s each on 16 vCPUs (AMD EPYC, Intel Xeon).", "r²SCAN+rVV10 single points in our DFT code, with a search for lower electronic states (132 atoms): 1,264 s on 16 vCPUs (Intel Xeon).", "LDA relaxation of the unit cell in our DFT code, with starts or steps proposed by the learned potential PET-MAD, and its Berry phases, 2 runs (12 atoms): 42 to 68 s each on 8 vCPUs (AMD EPYC).", "LDA single points in our DFT code, with a search for lower electronic states (132 atoms): 157 s on 16 vCPUs (AMD EPYC).", "HSE06 relaxation of the unit cell in our DFT code, with starts or steps proposed by the learned potential PET-MAD, 2 runs (12 atoms): 51 to 67 s each on 8 vCPUs (AMD EPYC, Intel Xeon).", "HSE06 single points in our DFT code, with a search for lower electronic states (132 atoms): 104 s on one H100.", "r²SCAN relaxation of the unit cell in our DFT code, with starts or steps proposed by the learned potential PET-MAD, and its Berry phases, 2 runs (12 atoms): 49 to 66 s each on 8 vCPUs (AMD EPYC).", "r²SCAN relaxations and elastic bands of a clean wall in our DFT code, with starts or steps proposed by the learned potential PET-MAD and a rough term for long-range fields, 2 runs (132 atoms): 7,641 to 10,202 s each on 16 vCPUs (AMD EPYC).", "r²SCAN single points in our DFT code, with a search for lower electronic states (132 atoms): 768 s on 16 vCPUs (AMD EPYC).", "PBEsol relaxation of the unit cell in our DFT code, with starts or steps proposed by the learned potential PET-MAD, and its Berry phases, 2 runs (12 atoms): 51 to 95 s each on 8 vCPUs (AMD EPYC).", "PBEsol relaxations and elastic bands of a clean wall in our DFT code, with starts or steps proposed by the learned potential PET-MAD and a rough term for long-range fields, 2 runs (132 atoms): 8,663 to 10,275 s each on 16 vCPUs (AMD EPYC, Intel Xeon).", "PBEsol single points in our DFT code, with a search for lower electronic states (132 atoms): 276 s on 16 vCPUs (AMD EPYC)."]}